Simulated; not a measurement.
{"material": "amorphous Ge₁₈Ga₁₆Te₆₆", "family": "selector and phase-change alloys", "design": {"base": "Te", "second": "Ge", "second_percent": 18, "third": "Ga", "third_percent": 16, "fourth": null, "fourth_percent": 0}, "nominal_atomic_percent": {"Ga": 16.0, "Ge": 18.0, "Te": 66.0}, "method": "One cell of this glass, which learned potentials quenched from the melt and DFT then relaxed. One cell's values scatter about the glass's. The melts were cooled under a load, which was chosen to bring six trial glasses near their measured densities. So fast a quench leaves more disorder than a real glass has, and the composition may really crystallise or unmix. The cells were relaxed in r²SCAN+rVV10 at one k-point, without spin, first by VASP and then more tightly by our DFT code, which moved this cell's atoms by up to 0.05 Å. The density, the neighbours, the spectrum and HSE06's levels are our DFT code's, of the cells as it left them. The moduli, the formation energy and any dielectric constant are VASP's, of the cells as VASP had left them. A cell counts as relaxed if no force is over 0.15 eV/Å. A learned potential proposes how the ions follow a strain or a field, and directions in which it slides are pinned. That can leave one cell's modulus a fifth too high. The moduli are Voigt's averages, an upper bound. Neighbours are counted within 0.4 Å of the sum of their covalent radii but not across four-membered rings, and their means are over the atoms. The mean bond length averages each kind of bond's median. The formation energy is from the elements' crystals and molecules, whose runs had their own cutoff and k-meshes, with no correction. The electrons' responses are plain r²SCAN's. The spectrum is our DFT code's, of independent electrons on a 2×2×2 mesh, with the empty bands raised by HSE06's shift. Tauc's line is fitted where α is 100,000 to 400,000 per cm. The index is at 1550 nm, from that spectrum alone. The index leaves out the defects' absorption, below the Tauc gap or under 0.25 eV in r²SCAN. A nearly gapless cell's index can be a fifth from the others'. In plain r²SCAN this cell's gap is 0.27 eV at Γ, but 0.19 eV on the spectrum's mesh, so a gap at Γ overstates its band gap.", "check_against_measurements": {"summary": "Against measurements on chalcogenide films and glasses, this method's mean error, and its root-mean-square error in a change, were: density 3% low and 4% (32 cases, and 1 with no value); Young's modulus 14% low and 20% (32 cases); index 7% high and 11% (18 cases); dielectric constant κ 4% high and 24% (8 cases, and 2 with no value); Tauc gap 22% low and 29% (27 cases). Over amorphous materials of all sorts, they were 1% high and 2% for 50 bond lengths, and 1% high and 13% for 53 coordination numbers. Between like materials the Tauc gap did no better than predicting no change. There were too few cases to judge dielectric constant κ. No formation energy or thermal conductivity was compared. The check didn't have our DFT code's relaxation, spectra and levels, so the errors with those are untested.", "properties": {"density": {"bar": "met", "least_change_taken_as_resolved": "10%"}, "Young's modulus": {"bar": "missed, with an error in a change of 20%, against a bar of 13% and 44% for predicting no change", "least_change_taken_as_resolved": "22%"}, "refractive index": {"bar": "missed, with an error in a change of 11%, against a bar of 3.5% and 22% for predicting no change", "least_change_taken_as_resolved": "13%"}, "mean bond length": {"bar": "missed, with an error in a change of 2.7% among films, against a bar of 2% and 22% for predicting no change", "least_change_taken_as_resolved": "4%"}, "mean coordination number": {"bar": "missed, with an error in a change of 13% (15% among films), against a bar of 10% and 69% for predicting no change", "least_change_taken_as_resolved": "17%"}}, "failed": {"Tauc gap, between like materials": "an error in a change of 29%, against a bar of 9% and 24% for predicting no change"}}, "atoms_in_the_cell": {"Ga": 16, "Ge": 18, "Te": 66}, "density_g_per_cm3": 5.408, "youngs_modulus_gpa": null, "mean_coordination": 2.86, "mean_bond_length_angstrom": 2.669, "formation_energy_ev_per_atom": -0.076, "refractive_index": 4.052, "tauc_gap_ev": 0.624, "bulk_modulus_gpa": null, "shear_modulus_gpa": null, "hse06_gap_between_levels_at_gamma_ev": 0.47, "failures": ["It gave no response to a field. As VASP had left it, its ε∞ was very uneven or far too large, as a level in the gap can make it, and is left out."], "structure_from_the_learned_potential": {"cubic_cell_side_angstrom": 14.923, "positions_angstrom": {"Ga": [[4.828, 3.522, 14.922], [7.253, 11.153, 7.972], [6.055, 12.578, 1.534], [11.374, 7.876, 4.006], [10.616, 3.318, 13.999], [6.644, 3.324, 7.98], [11.757, 6.225, 0.618], [1.686, 9.246, 10.384], [7.626, 1.042, 0.887], [10.394, 2.401, 8.107], [3.3, 1.025, 9.246], [11.506, 12.769, 13.139], [9.124, 12.05, 0.323], [12.17, 13.224, 10.035], [8.027, 10.307, 11.832], [3.155, 3.653, 6.393]], "Ge": [[5.473, 7.438, 11.897], [5.762, 11.943, 5.101], [13.872, 14.616, 3.097], [6.792, 4.502, 13.805], [4.238, 10.711, 11.858], [11.747, 14.9, 6.32], [8.892, 1.283, 5.007], [14.025, 6.2, 11.272], [3.441, 4.103, 11.805], [5.829, 0.093, 6.836], [13.558, 0.836, 0.756], [13.157, 9.444, 9.534], [14.621, 9.175, 6.174], [10.398, 7.95, 7.429], [8.15, 6.507, 14.706], [2.568, 9.676, 4.422], [0.692, 3.183, 3.562], [0.613, 12.773, 2.901]], "Te": [[9.853, 6.123, 5.369], [8.308, 11.707, 5.634], [12.752, 2.683, 9.235], [8.163, 7.953, 10.685], [7.904, 12.351, 10.236], [3.489, 5.69, 0.69], [4.851, 5.147, 7.638], [3.041, 4.175, 3.866], [0.783, 4.136, 7.432], [2.752, 6.422, 12.924], [7.614, 7.767, 4.711], [14.497, 10.685, 1.719], [3.241, 0.952, 6.62], [4.804, 12.196, 7.516], [11.277, 3.792, 1.589], [13.328, 7.438, 7.801], [6.819, 2.73, 5.411], [9.44, 0.247, 2.654], [10.402, 5.869, 13.266], [1.705, 12.049, 5.141], [1.366, 6.696, 9.994], [5.922, 4.714, 11.2], [4.771, 13.133, 11.055], [2.411, 14.145, 1.463], [12.065, 13.22, 4.401], [11.188, 9.852, 5.689], [3.415, 2.055, 13.305], [5.489, 1.995, 1.973], [11.212, 2.481, 5.493], [7.487, 8.464, 7.991], [8.245, 2.312, 13.508], [0.329, 10.792, 8.762], [11.405, 13.252, 0.755], [13.491, 14.623, 8.226], [10.722, 8.38, 1.59], [0.052, 1.086, 5.0], [5.115, 9.724, 3.867], [8.839, 4.18, 9.053], [10.136, 10.487, 13.352], [11.018, 10.952, 9.288], [14.33, 6.494, 0.288], [1.741, 9.016, 2.005], [11.949, 5.299, 9.996], [7.237, 13.734, 14.384], [2.176, 14.005, 10.549], [3.747, 11.929, 0.468], [2.143, 7.973, 6.278], [5.316, 14.028, 3.638], [13.926, 4.73, 4.968], [8.344, 4.892, 1.938], [12.247, 1.644, 12.734], [4.34, 9.014, 9.82], [0.4, 14.123, 14.339], [6.018, 6.345, 2.808], [6.03, 10.037, 13.604], [13.798, 12.573, 11.969], [7.793, 10.704, 2.035], [1.866, 10.275, 12.762], [9.328, 14.851, 7.436], [0.675, 2.608, 1.082], [1.76, 3.083, 10.004], [10.388, 14.691, 11.552], [5.98, 1.162, 9.452], [13.997, 7.294, 3.926], [14.437, 4.541, 13.281], [13.291, 8.584, 12.023]]}}, "structure_relaxed_by_dft": {"cubic_cell_side_angstrom": 14.933, "positions_angstrom": {"Ga": [[4.909, 3.387, 14.75], [7.401, 11.043, 7.982], [6.166, 12.565, 1.462], [11.395, 7.696, 4.153], [10.506, 3.463, 14.211], [6.537, 3.417, 7.804], [11.6, 6.301, 0.724], [1.779, 9.241, 10.36], [7.715, 1.095, 0.966], [10.264, 2.439, 8.291], [3.311, 1.1, 9.239], [11.722, 12.531, 13.289], [9.343, 11.94, 0.479], [12.267, 13.384, 10.204], [8.036, 10.237, 11.955], [2.972, 3.58, 6.314]], "Ge": [[5.566, 7.431, 11.939], [6.038, 11.902, 5.124], [13.853, 14.473, 3.129], [6.765, 4.577, 13.647], [4.31, 10.714, 11.846], [11.854, 0.006, 6.541], [9.027, 1.342, 5.108], [13.995, 6.273, 11.115], [3.35, 4.115, 11.709], [5.865, 0.111, 6.844], [13.555, 0.527, 0.702], [13.216, 9.791, 9.535], [0.055, 9.823, 6.312], [9.836, 7.231, 7.69], [8.033, 6.683, 14.348], [2.778, 9.642, 4.497], [0.538, 3.182, 3.41], [0.665, 12.677, 2.919]], "Te": [[9.773, 5.876, 5.26], [8.596, 11.751, 5.742], [12.367, 2.7, 9.986], [8.067, 7.916, 10.791], [7.943, 12.252, 10.307], [3.249, 5.428, 0.581], [4.679, 5.157, 7.436], [2.903, 4.097, 3.774], [0.559, 4.099, 7.305], [2.606, 6.374, 12.888], [7.477, 7.676, 4.843], [14.69, 10.508, 1.785], [3.236, 0.894, 6.608], [4.985, 12.218, 7.514], [10.901, 3.966, 1.807], [13.223, 7.993, 7.558], [6.872, 2.706, 5.283], [9.531, 0.292, 2.767], [10.45, 5.926, 13.266], [1.942, 12.067, 5.137], [1.236, 6.779, 9.737], [5.816, 4.759, 11.067], [4.86, 13.098, 10.894], [2.425, 14.181, 1.595], [12.116, 13.171, 4.66], [11.121, 9.403, 6.216], [3.418, 2.015, 13.153], [5.447, 1.912, 1.861], [11.347, 2.544, 5.784], [7.276, 8.252, 7.685], [8.233, 2.371, 13.516], [0.508, 11.028, 8.804], [11.78, 12.804, 0.926], [13.642, 14.686, 8.388], [10.744, 8.503, 1.809], [0.046, 1.072, 4.88], [5.342, 9.634, 3.952], [8.696, 4.38, 8.916], [10.206, 10.371, 13.424], [11.016, 11.207, 9.425], [14.188, 6.407, 0.271], [2.095, 9.053, 2.053], [12.047, 5.404, 9.558], [7.612, 13.751, 14.482], [2.26, 14.088, 10.587], [3.885, 12.236, 0.207], [2.115, 8.097, 6.426], [5.541, 13.947, 3.632], [13.875, 4.806, 4.849], [7.829, 5.252, 1.732], [12.286, 1.669, 13.099], [4.405, 8.995, 9.838], [0.516, 13.999, 14.365], [5.421, 6.8, 1.663], [6.015, 10.083, 13.695], [13.959, 12.54, 12.004], [7.796, 10.579, 1.994], [1.927, 10.225, 12.754], [9.344, 14.884, 7.55], [0.466, 2.537, 0.935], [1.648, 3.095, 9.928], [10.492, 14.565, 11.924], [5.977, 1.31, 9.394], [14.034, 7.363, 3.859], [14.28, 4.57, 13.142], [13.288, 8.644, 11.904]]}}, "structure_as_vasp_had_left_it": {"cubic_cell_side_angstrom": 14.945, "positions_angstrom": {"Ga": [[4.918, 3.391, 14.77], [7.4, 11.048, 7.987], [6.17, 12.577, 1.462], [11.405, 7.693, 4.156], [10.518, 3.481, 14.212], [6.542, 3.412, 7.827], [11.614, 6.312, 0.719], [1.774, 9.25, 10.374], [7.722, 1.095, 0.968], [10.271, 2.435, 8.291], [3.315, 1.099, 9.257], [11.717, 12.564, 13.29], [9.344, 11.961, 0.474], [12.274, 13.396, 10.206], [8.037, 10.245, 11.967], [2.976, 3.579, 6.331]], "Ge": [[5.562, 7.436, 11.955], [6.038, 11.907, 5.127], [13.858, 14.493, 3.121], [6.775, 4.589, 13.672], [4.307, 10.721, 11.861], [11.863, 14.945, 6.54], [9.029, 1.336, 5.115], [14.006, 6.275, 11.125], [3.358, 4.113, 11.724], [5.87, 0.109, 6.847], [13.565, 0.552, 0.69], [13.225, 9.799, 9.542], [0.056, 9.843, 6.312], [9.842, 7.233, 7.705], [8.046, 6.701, 14.372], [2.779, 9.649, 4.493], [0.552, 3.181, 3.414], [0.66, 12.693, 2.916]], "Te": [[9.779, 5.872, 5.266], [8.601, 11.759, 5.748], [12.386, 2.699, 9.982], [8.069, 7.92, 10.805], [7.942, 12.262, 10.315], [3.25, 5.433, 0.592], [4.685, 5.157, 7.454], [2.915, 4.108, 3.789], [0.558, 4.101, 7.315], [2.605, 6.374, 12.903], [7.486, 7.677, 4.845], [14.692, 10.521, 1.784], [3.233, 0.891, 6.623], [4.982, 12.22, 7.52], [10.913, 3.973, 1.802], [13.24, 7.994, 7.565], [6.871, 2.704, 5.299], [9.541, 0.288, 2.77], [10.464, 5.945, 13.268], [1.939, 12.077, 5.139], [1.236, 6.783, 9.743], [5.826, 4.762, 11.08], [4.863, 13.105, 10.9], [2.429, 14.194, 1.595], [12.131, 13.172, 4.663], [11.13, 9.404, 6.221], [3.432, 2.01, 13.169], [5.455, 1.915, 1.873], [11.353, 2.542, 5.779], [7.276, 8.254, 7.692], [8.244, 2.38, 13.53], [0.506, 11.044, 8.813], [11.78, 12.843, 0.917], [13.657, 14.697, 8.386], [10.757, 8.513, 1.812], [0.061, 1.063, 4.88], [5.346, 9.636, 3.944], [8.708, 4.377, 8.934], [10.213, 10.389, 13.434], [11.021, 11.214, 9.429], [14.205, 6.41, 0.276], [2.086, 9.058, 2.048], [12.063, 5.406, 9.553], [7.605, 13.768, 14.485], [2.256, 14.103, 10.607], [3.885, 12.235, 0.211], [2.117, 8.108, 6.43], [5.54, 13.96, 3.638], [13.888, 4.799, 4.855], [7.856, 5.245, 1.736], [12.306, 1.705, 13.081], [4.405, 9.002, 9.848], [0.515, 14.017, 14.373], [5.436, 6.799, 1.661], [6.014, 10.087, 13.714], [13.963, 12.556, 12.015], [7.807, 10.594, 1.997], [1.92, 10.234, 12.771], [9.351, 14.886, 7.558], [0.497, 2.543, 0.933], [1.649, 3.098, 9.944], [10.493, 14.593, 11.91], [5.986, 1.301, 9.413], [14.047, 7.357, 3.853], [14.306, 4.563, 13.159], [13.304, 8.653, 11.917]]}}, "notes_on_the_results": {"why_null": "Values of youngs_modulus_gpa, bulk_modulus_gpa and shear_modulus_gpa that aren't known to be sound are left out."}, "run_times": ["melt and quench on a learned NEP in LAMMPS, and an anneal on PET-MAD-S 1.6, 6 runs (100 atoms): 905 to 1,063 s each on 4 vCPUs (AMD EPYC).", "r²SCAN+rVV10 relaxation in our DFT code, 6 runs (100 atoms): 89 to 375 s each on 8 vCPUs (AMD EPYC).", "r²SCAN optical spectrum and HSE06 levels in our DFT code, 6 runs (100 atoms): 125 to 236 s each on 16 vCPUs (AMD EPYC)."]}